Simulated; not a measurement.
{"formula": "Gd3TaO7", "space_group": "Pnma", "property": "relaxed structure and formation energy", "method": {"name": "r²SCAN", "program": "dft", "known_error": "On oxides and halides in our tests, it missed measured formation enthalpies by 0.07 eV per atom and volumes by 1% on average. Its competing phases and elements may have used any of our builds. Put on one zero, their energies agreed within 0.13 meV per atom in nine of ten, but about one magnetic run in fifty ended in another state."}, "notes": ["A learned potential took the relaxation's first steps, and DFT finished it. No distortion of lower symmetry was looked for, except any that an order of spins or orbitals brings, so the crystal may be unstable against one.", "The values with spin–orbit coupling rest on a further run, with no atom moved and the spins started along c. All the others leave it out.", "The hull is built from a list of measured and predicted phases of these elements, in the same method. Most of those were relaxed by a learned potential and then loosely by DFT, which in a few left the potential's cell as it was.", "In our tests the cohesive energies of 22 transition metals missed by 0.4 eV per atom on average, and a compound carries its elements' errors in proportion.", "A label such as Gd1 counts that element's sites, in the structure's order.", "The formation energy is relative to ferromagnetic hcp Gd, bcc Ta and O₂ molecules.", "The relaxed crystal is itself among the listed phases, one from the Materials Project.", "In a wide-gap oxide of Ti, V, Nb, Ta, Mo or W, the gap in r²SCAN is typically 0 to 15% below the measured edge of absorption, by our tests.", "r²SCAN can choose the wrong magnetic order, or give one to a crystal that really has none."], "caution": "Some of these results are doubtful; see the notes after them.", "structure": {"cell": {"a": 7.483, "b": 10.683, "c": 7.545}, "sites": [["Gd", "4c", 0.0131, 0.25, 0.2085], ["Gd", "8d", 0.2487, 0.0217, 0.5385], ["Ta", "4c", 0.0014, 0.25, 0.7495], ["O", "4c", 0.2477, 0.25, 0.6686], ["O", "8d", 0.0367, 0.1261, 0.9515], ["O", "8d", 0.0415, 0.6129, 0.4113], ["O", "8d", 0.2432, 0.617, 0.7703]], "relaxed_in": "r²SCAN", "before_relaxation": {"source": "a calculated one from the Alexandria database", "space_group": "Pnma", "cell": {"a": 7.543, "b": 10.742, "c": 7.636}, "sites": [["Gd", "4c", 0.0138, 0.25, 0.2059], ["Gd", "8d", 0.2482, 0.0209, 0.5356], ["Ta", "4c", 0.0017, 0.25, 0.7498], ["O", "4c", 0.2479, 0.25, 0.6704], ["O", "8d", 0.0359, 0.1261, 0.9525], ["O", "8d", 0.0405, 0.6122, 0.4101], ["O", "8d", 0.2432, 0.6166, 0.7691]]}}, "values": {"formation_energy_eV_per_atom": -3.625, "energy_above_hull_meV_per_atom": 6, "cohesive_energy_eV_per_atom": 7.25, "band_gap_eV": 3.86, "gap_is_direct": true, "least_direct_gap_eV": 3.86, "density_g_per_cm3": 8.42, "volume_Å3_per_atom": 13.71, "magnetic_order": "antiferromagnetic", "kind_of_order_is_decided_in_this_method": false, "net_moment_μB_per_formula_unit": 0.0, "formation_energy_with_spin_orbit_eV_per_atom": -3.624, "band_gap_with_spin_orbit_eV": 3.8, "dimensions_of_bonding": 3, "is_polar": false, "nearest_neighbours_Å": {"Ta–O": 1.93, "Gd–O": 2.27}, "neighbours": {"Gd1": "8 O (6 at 2.35 to 2.39 and 2 at 3.25 Å) [1 more O at 3.47 Å]", "Gd2": "7 O at 2.27 to 2.63 Å [distorted GdO₇ pentagonal bipyramid; 1 more O at 3.37 Å]", "Ta": "6 O at 1.93 to 2.04 Å [TaO₆ octahedron, angles 81 to 99°]", "O1": "2 Ta at 1.94 and 2.00 Å (144° apart) and 2 Gd at 2.63 Å", "O2": "1 Ta at 2.04 Å and 3 Gd (2 at 2.35 and 1 at 2.43 Å)", "O3": "1 Ta at 1.93 Å and 3 Gd (1 at 2.32, 1 at 2.41 and 1 at 3.25 Å)", "O4": "4 Gd at 2.27 to 2.39 Å"}, "shortest_distances_of_other_pairs_Å": {"Gd–Ta": 3.45, "Gd–Gd": 3.64, "Ta–Ta": 3.74}, "lowest_mixture_of_other_formulas": [{"formula": "GdTaO4", "space_group": "P2/c", "share_of_atoms": 0.545, "formation_energy_eV_per_atom": -3.512, "structure_is_from": "the Materials Project"}, {"formula": "Gd2O3", "space_group": "Ia-3", "share_of_atoms": 0.455, "formation_energy_eV_per_atom": -3.722, "structure_is_from": "the Materials Project"}], "energy_above_that_mixture_meV_per_atom": -18}, "notes_on_the_results": {"notes": ["Through its 8 O, Gd1 shares edges with 10 Gd and 2 Ta. Through its 7 O, Gd2 shares edges with 6 Gd and 2 Ta, and corners with 3 Gd and 2 Ta. Through its 6 O, Ta shares edges with 6 Gd, and corners with 4 Gd and 2 Ta (Ta–O–Ta 144°).", "The crystal lies 6 meV per atom above another structure of this formula, one from the Materials Project in space group C222_1. That structure has a formation energy of −3.632 eV per atom and 13.8 Å³ per atom, and is listed with 22 atoms in its primitive cell. On its own mesh of k-points, that structure's gap is 4.0 eV in r²SCAN (a full calculation may find another magnetic order, and a gap that differs by about 1 eV).", "The magnetic order is undecided, since the lowest states are too close to rank with confidence.", "The gap depends on the order: in r²SCAN and on the same k-points, another state, with a net moment of 7.0 μB per formula unit, has a gap that is 0.17 eV narrower.", "The band gap is direct, at Γ."]}, "run_times": {"relaxation_and_ground_state": ["The learned potential PET-OMat, first guess at the structure, which DFT may not use (44 atoms): 10 s on 4 vCPUs (AMD EPYC).", "r²SCAN single point, 63 runs (spin-polarised): from 16 s (44 atoms, 3×3×3 k-mesh, light settings) to 64 s (44 atoms, 72 k-points) on 16 vCPUs (AMD EPYC), summing to 37 min.", "r²SCAN relaxation (44 atoms, 3×3×3 k-mesh, spin-polarised, 6 steps): 44 s on 16 vCPUs (AMD EPYC).", "r²SCAN single point with band energies, 3 runs (44 atoms, spin-polarised): from 36 s (18 k-points, bands at 14 k-points) to 1.8 min (72 k-points, bands at 56 k-points) on 16 vCPUs (AMD EPYC), summing to 4.1 min.", "r²SCAN+SOC single point with band energies (44 atoms, 18 k-points, bands at 14 k-points): 24 min on 16 vCPUs (AMD EPYC).", "Together these used 18 vCPU-hours."]}}